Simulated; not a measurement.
{"formula": "RuAu3Zn6", "space_group": "P2_1/m", "property": "Mössbauer parameters", "of": {"nucleus": "197Au"}, "method": {"name": "r²SCAN", "program": "dft", "known_error": "Those of linear gold(I) were 11 to 38% too small, and those of square-planar gold(III) up to 1.9 mm/s off, most of all where the measured one is near zero."}, "notes": ["Spin–orbit coupling is left out, which can move the gradients at and beside Au. In our tests it moved some heavy elements' by next to nothing, and Bi's in Bi₂Se₃ by over half.", "Where the asymmetry is near 1, the signs and Vzz's axis say little.", "The line was fitted to shifts from −1.47 to +2.45 mm/s, so one outside that range may be further off."], "structure": {"cell": {"a": 7.4, "b": 4.387, "c": 9.775, "beta": 110.4}, "sites": [["Ru", "2e", 0.1847, 0.25, 0.1214], ["Au", "2e", 0.3861, 0.25, 0.9141], ["Au", "2e", 0.7686, 0.25, 0.5239], ["Au", "2e", 0.9823, 0.25, 0.3249], ["Zn", "2e", 0.1979, 0.25, 0.6263], ["Zn", "2e", 0.3846, 0.25, 0.4102], ["Zn", "2e", 0.5691, 0.25, 0.2246], ["Zn", "2e", 0.6211, 0.25, 0.7495], ["Zn", "2e", 0.8051, 0.25, 0.0314], ["Zn", "2e", 0.9953, 0.25, 0.8359]], "relaxed_in": "r²SCAN", "starting_structure": "a calculated one from the Alexandria database"}, "values": {"sites": {"Au1": {"isomer_shift_mm_per_s": null, "quadrupole_splitting_mm_per_s": -1.75, "Vzz_1e21_V_per_m2": -16.3, "asymmetry": 0.32, "Vzz_axis": "at 56° to its shortest bond (to Zn)"}, "Au2": {"isomer_shift_mm_per_s": null, "quadrupole_splitting_mm_per_s": 0.77, "Vzz_1e21_V_per_m2": 6.4, "asymmetry": 0.94, "Vzz_axis": "towards a neighbouring Zn"}, "Au3": {"isomer_shift_mm_per_s": null, "quadrupole_splitting_mm_per_s": -1.15, "Vzz_1e21_V_per_m2": -10.8, "asymmetry": 0.26, "Vzz_axis": "along its bonds to Au and Ru"}}}, "ground_state": {"method": "r²SCAN", "program": "dft", "energy_above_hull_meV_per_atom": 37, "magnetic_order": "none"}, "notes_on_the_results": {"notes": ["The parameters are for atoms at rest. Velocities are for the γ ray of 77.3 keV. The splitting has the sign of eQVzz, for the ground level's tabulated quadrupole moment Q of +547 mb (Stone, IAEA, INDC(NDS)-0833, 2021). A site's number counts its element's sites in the structure's order.", "At Au1 the isomer shift comes out as +2.51 mm/s.", "At Au2 the isomer shift comes out as +2.71 mm/s.", "At Au3 the isomer shift comes out as +1.95 mm/s.", "By Löwdin's projections in the DFT code, Au1's d orbitals hold 9.76 electrons, and dxy + dx²−y² − (dxz + dyz)/2 − dz² is +0.02, with z along the axis of Vzz; Au2's d orbitals hold 9.77 electrons, and dxy + dx²−y² − (dxz + dyz)/2 − dz² is −0.01, with z along the axis of Vzz; Au3's d orbitals hold 9.76 electrons, and dxy + dx²−y² − (dxz + dyz)/2 − dz² is +0.02, with z along the axis of Vzz. These counts move charge from anions to cations, so they compare only between sites with like neighbours, and to about 0.03 electron. A positive imbalance makes Vzz more positive, but uneven p orbitals, which aren't counted, often outweigh it.", "The isomer shift is against a source in Pt, from the density at the nucleus by a straight line that is fitted to the measured shifts of 12 sites. It misses those by nearly a fifth of their range, so the shift isn't given as a value."]}, "run_times": {"this_property": ["r²SCAN single point with electric field gradients (20 atoms, 630 k-points): 77 s on 16 vCPUs (Intel Xeon).", "r²SCAN single point with electric field gradients on a coarser k-mesh as a check (20 atoms, 320 k-points): 82 s on 4 vCPUs (Intel Xeon).", "r²SCAN single point (20 atoms, 320 k-points): 53 s on 16 vCPUs (Intel Xeon).", "Together these used 40 vCPU-minutes."]}}